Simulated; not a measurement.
{"formula": "Lu2W3O12", "space_group": "C2/c", "property": "electric field gradients and quadrupole couplings", "method": {"name": "r²SCAN", "program": "dft", "known_error": "In our tests on 74 crystals, 83 quadrupole couplings of various elements lay typically 10% from the measured ones, and within 25% four times in five, though small ones can be far off."}, "notes": ["The gradients are for atoms at rest. Vzz is the tensor's principal value of largest size. A coupling is the size of eQVzz/h, for the isotope's tabulated quadrupole moment Q (Stone, IAEA, INDC(NDS)-0833, 2021). A site's number counts its element's sites in the structure's order.", "Spin–orbit coupling is left out, which can move the gradients at and beside Lu and W. In our tests it moved some heavy elements' by next to nothing, and Bi's in Bi₂Se₃ by over half.", "We haven't compared a gradient at W1 and W2 with measurement, so the known error doesn't cover it.", "The remaining notes are on the crystal's structure and ground state.", "In a wide-gap oxide of Ti, V, Nb, Ta, Mo or W, the gap in r²SCAN is typically 0 to 15% below the measured edge of absorption, by our tests."], "caution": "Some of these results are doubtful; see the notes after them.", "values": {"sites": {"Lu": {"Vzz_1e21_V_per_m2": 2.63, "asymmetry": 0.94, "isotope": "175Lu", "quadrupole_coupling_size_MHz": 222, "highest_NQR_line_MHz": 42.9}, "W1": {"Vzz_1e21_V_per_m2": -27.6, "asymmetry": 0.54}, "W2": {"Vzz_1e21_V_per_m2": 31.3, "asymmetry": 0.7}, "O1": {"Vzz_1e21_V_per_m2": 2.41, "asymmetry": 0.67, "Vzz_axis": "at 18° to its shortest bond (to W)", "isotope": "17O", "quadrupole_coupling_size_MHz": 1.49, "highest_NQR_line_MHz": 0.418}, "O2": {"Vzz_1e21_V_per_m2": 3.04, "asymmetry": 0.69, "Vzz_axis": "towards a neighbouring W", "isotope": "17O", "quadrupole_coupling_size_MHz": 1.88, "highest_NQR_line_MHz": 0.524}, "O3": {"Vzz_1e21_V_per_m2": 3.75, "asymmetry": 0.14, "Vzz_axis": "towards a neighbouring W", "isotope": "17O", "quadrupole_coupling_size_MHz": 2.32, "highest_NQR_line_MHz": 0.693}, "O4": {"Vzz_1e21_V_per_m2": -3.24, "asymmetry": 0.78, "Vzz_axis": "at 80° to its shortest bond (to W)", "isotope": "17O", "quadrupole_coupling_size_MHz": 2.01, "highest_NQR_line_MHz": 0.551}, "O5": {"Vzz_1e21_V_per_m2": 2.19, "asymmetry": 0.55, "Vzz_axis": "towards a neighbouring W", "isotope": "17O", "quadrupole_coupling_size_MHz": 1.36, "highest_NQR_line_MHz": 0.387}, "O6": {"Vzz_1e21_V_per_m2": 1.0, "asymmetry": 0.77, "Vzz_axis": "at 18° to its shortest bond (to W)", "isotope": "17O", "quadrupole_coupling_size_MHz": 0.621, "highest_NQR_line_MHz": 0.171}}}, "structure": {"cell": {"a": 7.497, "b": 11.179, "c": 11.154, "beta": 109.21}, "sites": [["Lu", "8f", 0.1661, 0.1234, 0.0919], ["W", "4e", 0, 0.8699, 0.25], ["W", "8f", 0.1478, 0.3902, 0.5548], ["O", "8f", 0.0517, 0.2806, 0.4399], ["O", "8f", 0.0636, 0.4618, 0.9217], ["O", "8f", 0.1307, 0.0483, 0.4575], ["O", "8f", 0.1304, 0.2073, 0.8954], ["O", "8f", 0.1726, 0.0379, 0.7216], ["O", "8f", 0.2243, 0.3147, 0.7048]], "relaxed_in": "r²SCAN", "starting_structure": "a calculated one from the Materials Project"}, "ground_state": {"method": "r²SCAN", "program": "dft", "energy_above_hull_meV_per_atom": 0, "magnetic_order": "none"}, "notes_on_the_results": {"notes": ["By Löwdin's projections, O2's p orbital along the axis of Vzz holds 1.57 electrons, and the two across it 1.68 each on average; O3's p orbital along the axis of Vzz holds 1.56 electrons, and the two across it 1.69 each on average; O4's p orbital along the axis of Vzz holds 1.69 electrons, and the two across it 1.61 each on average. These counts move charge from anions to cations, so they compare only between sites with like neighbours, and to about 0.03 electron. In our tests an imbalance of under 0.2 electron followed the gradient poorly.", "Where the asymmetry is near 1, Vzz's sign and axis say little."]}, "run_times": {"this_property": ["r²SCAN single point with electric field gradients (34 atoms, 96 k-points): 24 s on 16 vCPUs (AMD EPYC).", "r²SCAN single point (34 atoms, 96 k-points): 34 s on 16 vCPUs (AMD EPYC).", "Together these used 15 vCPU-minutes."]}}